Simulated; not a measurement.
{"formula": "KSnO(PO4)", "space_group": "Pna2_1", "property": "point defect", "of": {"defect": "Sn on K's site", "site": ["K", "4a", 0.1271, 0.7757, 0.2575]}, "method": {"name": "HSE06 supercell at one k-point, with the atoms held where r²SCAN left them after a search in PBEsol, and corrected for its size", "program": "VASP 6.6.1, with our DFT code for the band gap and the permittivities, and pydefect 0.10.1 for the correction"}, "notes": ["VASP then ran HSE06 on three of the defect's structures and on the perfect cell, with the atoms held. Those are the states that were stable in r²SCAN or might become so, and the hybrid hasn't tested any other charge. The valence-band top is the perfect cell's highest level, moved by r²SCAN's step from its k-point to the true top, and the gap of 5.2 eV is HSE06's by our DFT code. These values leave out spin–orbit coupling, which hardly changes the ground state's gap.", "Only the nearest neighbours are listed, so longer bonds may be left out.", "The remaining notes are on the crystal's structure and ground state.", "The gap in r²SCAN is typically 20 to 30% too narrow, by our tests."], "caution": "Some of these results are doubtful; see the notes after them.", "structure": {"cell": {"a": 13.192, "b": 6.553, "c": 10.789}, "sites": [["K", "4a", 0.1099, 0.1955, 0], ["K", "4a", 0.1271, 0.7757, 0.2575], ["Sn", "4a", 0.1271, 0.4978, 0.5536], ["Sn", "4a", 0.2482, 0.7548, 0.8029], ["P", "4a", 0.0009, 0.6575, 0.8035], ["P", "4a", 0.1762, 0.0012, 0.5508], ["O", "4a", 0.0133, 0.4884, 0.4151], ["O", "4a", 0.0135, 0.5212, 0.6868], ["O", "4a", 0.0923, 0.206, 0.2823], ["O", "4a", 0.0924, 0.7971, 0.8254], ["O", "4a", 0.1059, 0.8164, 0.529], ["O", "4a", 0.1073, 0.1859, 0.5739], ["O", "4a", 0.2282, 0.4847, 0.4168], ["O", "4a", 0.2357, 0.5352, 0.6781], ["O", "4a", 0.245, 0.0276, 0.4364], ["O", "4a", 0.2495, 0.9685, 0.6598]], "relaxed_in": "r²SCAN", "starting_structure": "a calculated one from the Materials Project"}, "values": {"host_band_gap_eV": 5.18, "stable_charges": [3, 2, 1, 0], "further_charges_may_be_stable": true, "transition_levels": [{"charges": "+3/+2", "above_valence_band_eV": 0.13, "below_conduction_band_eV": 5.06}, {"charges": "+2/+1", "above_valence_band_eV": 0.66, "below_conduction_band_eV": 4.53}, {"charges": "+1/0", "above_valence_band_eV": null, "below_conduction_band_eV": null}]}, "ground_state": {"method": "r²SCAN", "program": "our DFT code", "energy_above_hull_meV_per_atom": 0, "magnetic_order": "none"}, "notes_on_the_results": {"notes": ["Charges from +3 to +1 were calculated, in a supercell of 128 atoms whose images lie 12.6 Å apart. There, at one mean-value k-point, away from Γ, VASP relaxed 13 defect structures with PBEsol, and then, with r²SCAN, the best at each charge that the defect held. A relaxation stops, often at its first step in the second functional, once it is predicted to gain under 4 meV more in the first or 8 meV in the second, and that gain is counted. One that runs out of steps may have up to 50 meV left. The size correction (after Kumagai and Oba) uses a static permittivity of 6.8 to 8.5 by axis. Of two sites it is on the one that is lowest at a charge of +3, by 0.35 eV in PBEsol. Its other charges were started only there, and on another site its levels may differ.", "As the Fermi level rises through the gap, the defect's charge goes from +3 to +2, then +1, then 0. (+3/+2) lies 0.13 eV above the valence-band top and 5.06 eV below the conduction-band bottom. (+2/+1) lies 0.66 eV above the valence-band top and 4.53 eV below the conduction-band bottom. (+1/0) isn't settled: at a charge of 0, its electron might trap itself in so polar a crystal, and no distortion that would trap it was calculated. It isn't known whether the defect can turn negative.", "Counting from the valence-band top, the study from r²SCAN's energies, in the same gap, has (+3/+2) at 0.05 eV; (+2/+1) at 0.73 eV; (+1/0) not settled.", "At a charge of +3, it has 4 O at 1.94 to 2.11 Å, where K had 8 O at 2.63 to 2.98 Å (of which 4 O are now 3.21 to 3.61 Å away), and lies 1.3 Å off the site. At a charge of +2, with one unpaired electron and 51% of the atoms' spin on one Sn, it has 5 O at 2.07 to 3.07 Å, where K had 8 O at 2.63 to 2.98 Å (of which 3 O are now 3.13 to 3.27 Å away), and lies 0.9 Å off the site. At a charge of +1, it has 6 O at 2.25 to 3.04 Å, where K had 8 O at 2.63 to 2.98 Å (of which 2 O are now 3.11 to 3.17 Å away), and lies 0.5 Å off the site.", "That near the valence-band top, and at so high a charge, (+3/+2) may not lie in the gap at all, given the error of the correction for the cell's size.", "In the study in r²SCAN, the last hole at a charge of +3 and +2 is bound hardly more deeply, if at all, than one that traps itself in the perfect crystal, which gains 1.09 eV with its self-interaction avoided. So it may belong or pass to the host, and those charges may not be stable. HSE06 often makes so wide a gap too narrow, by a few tenths of an eV or, in the widest, by over 2 eV, so levels may lie further from one edge or both than is given, and one just inside the true gap may be missed."], "on_the_method": {"known_error": "This sort of defect wasn't checked systematically, but donors' levels deeper than 0.1 eV were 0.3 eV from measured ones on average, and anion vacancies' 0.5 eV."}}, "run_times": {"this_property": ["Our DFT code, r²SCAN single point (64 atoms, 12 k-points): 13 s on 16 vCPUs (Intel Xeon).", "Our DFT code, HSE06 single point (64 atoms, 8 k-points): 2.7 min on 32 vCPUs (Intel Xeon).", "Our DFT code, r²SCAN single point with band energies (64 atoms, 45 k-points, bands at 4 k-points): 51 s on 16 vCPUs (Intel Xeon).", "Our DFT code, r²SCAN DFPT Γ-point phonons, permittivity and Born charges with their ground state (64 atoms, 12 k-points, further k-points of its own for the field's response): 6.8 min on 16 vCPUs (AMD EPYC).", "pydefect, finite-size charge corrections, 19 runs: 2 to 4 s each on 4 vCPUs, summing to 45 s.", "Its runs, timed or not, include those on the perfect crystal, and the semilocal search for the defect's structures."]}}